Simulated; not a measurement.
{"formula": "ScNb0.5Ta0.5O4", "space_group": "P2/c", "property": "random alloy", "of": {"alloy": "ScNb1-xTaxO4", "x": 0.5}, "method": {"name": "r²SCAN on a special quasirandom cell of 120 atoms, at 0 K and without the entropy of mixing; the gap is HSE06's without spin–orbit coupling, self-consistent on one k-point, plus what a dense mesh adds in the end members, and with degenerate band edges averaged", "program": "The DFT code, and icet 4.0 for the arrangement", "known_error": "In our tests on 35 oxides of early transition metals to which it gave over 4 eV, HSE06's gap was always wider than the measured one, mostly an edge of absorption, by 1.0 eV on average; in 15 alloys, mostly of tetrahedral semiconductors, its bowing was 0.2 eV off on average."}, "notes": ["A point with no name holds a band edge of an end member, and in the alloy may lie on a valley's slope.", "In our tests two codes' mixing energies differed by up to 1.3 meV per atom, which here would be 0.03 eV in the interaction parameter.", "The distances are means over each shared site's 6 nearest atoms.", "Coordinates of k are in the reciprocal axes of the conventional cell."], "caution": "Some of these results are doubtful; see the notes after them.", "structure": {"cell": {"a": 4.814, "b": 5.689, "c": 5.102, "beta": 91.26}, "sites": [["Sc", "2e", 0, 0.1797, 0.25], [{"Nb": 0.5, "Ta": 0.5}, "2f", 0.5, 0.6806, 0.25], ["O", "4g", 0.2359, 0.1152, 0.5937], ["O", "4g", 0.282, 0.3934, 0.0635]], "relaxed_in": "r²SCAN", "starting_structure": "one between the relaxed ScNbO4 and ScTaO4, both begun in the structure of ScNbO4, which is a calculated one from the Materials Project"}, "values": {"band_gap_eV": 5.3, "band_gap_with_spin_orbit_eV": 5.29, "gap_type": null, "valence_top_at": "Γ", "conduction_bottom_at": "Γ", "gaps_to_the_conduction_edge_at_other_points_eV": {"near k = (0.33, 0, 0.37)": 5.44, "near k = (0.44, 0, 0.47)": 5.46, "near k = (0, 0.5, 0.33)": 5.5, "near k = (0.49, 0.5, 0.25)": 5.5, "near k = (0.07, 0, −0.35)": 5.6, "near k = (0.37, 0, 0.05)": 5.6, "zone-boundary point k = (0.5, 0, 0)": 5.63, "near k = (0.49, 0.31, 0.03)": 5.64}, "bowing_at_this_x_eV": 0.8, "end_members_gaps_in_this_structure_eV": {"ScNbO4": 5.13, "ScTaO4": 5.84}, "mixing_energy_meV_per_atom": 0.0, "interaction_parameter_eV_per_shared_site": 0.0, "formation_energy_eV_per_atom": -3.421, "density_g_per_cm3": 5.85, "volume_Å3_per_atom": 11.64, "volume_above_vegards_law_percent": 0.0, "mean_nearest_neighbour_distances_Å": {"Nb–O": 2.01, "Ta–O": 2.0}}, "ground_state": {"method": "r²SCAN", "program": "dft", "energy_above_hull_meV_per_atom": 0}, "notes_on_the_results": {"notes": ["The direct and indirect gaps are too close to tell which is the smaller.", "The structure is the supercell's average, in ScNbO4's symmetry, and the atoms lie up to 0.02 Å from its sites. A learned potential took the relaxation's first steps, and DFT finished it.", "The formation energy is relative to hcp Sc (ferromagnetic in r²SCAN, unlike the real metal; the moments lower that metal by about 40 meV per Sc atom), bcc Ta, bcc Nb and O₂ molecules."]}, "run_times": {"this_property": ["r²SCAN single point, 3 runs (12 atoms): from 6 s (80 k-points) to 9 s (300 k-points) on 4 vCPUs, summing to 23 s.", "r²SCAN relaxation (12 atoms, 72 k-points, 5 steps): 10 s on 4 vCPUs (Intel Xeon 6975P-C).", "r²SCAN single point with band energies, 3 runs (12 atoms, 72 k-points): from 11 s (bands at 10 k-points) to 14 s (bands at 31 k-points) on 4 vCPUs (Intel Xeon), summing to 37 s.", "The learned potential PET-MAD, first guess at the structure, which DFT may not use (12 atoms): 13 s on 4 vCPUs (AMD EPYC).", "r²SCAN single point, 3 runs (12 atoms): from 6 s (80 k-points) to 13 s (300 k-points) on 4 vCPUs (AMD EPYC), summing to 28 s.", "r²SCAN relaxation (12 atoms, 72 k-points, 5 steps): 10 s on 4 vCPUs (AMD EPYC).", "r²SCAN relaxation (120 atoms, 2×2×2 k-mesh, 5 steps): 70 s on 16 vCPUs (AMD EPYC).", "r²SCAN single point with band energies, 2 runs: 5 s (12 atoms, 72 k-points, bands at 147 k-points) and 43 s (120 atoms, 1 k-point, bands at 10 k-points) on 16 vCPUs (AMD EPYC).", "r²SCAN single point with band energies, 4 runs (12 atoms): from 4 s (10 k-points, bands at 9 k-points) to 11 s (72 k-points, bands at 39 k-points) on 4 vCPUs (AMD EPYC), summing to 27 s.", "The learned potential PET-MAD, relaxations of the shaken end members, with the choice of their supercell (120 atoms): 79 s on 4 vCPUs (AMD EPYC).", "HSE06 single point with band energies, 4 runs (12 atoms, bands at 9 k-points): from 11 s (40 k-points) to 19 s (10 k-points) on 16 vCPUs (AMD EPYC), summing to 58 s.", "icet and the learned potential PET-MAD, search for a special quasirandom structure, and its relaxation to start DFT from (120 atoms): 39 s on 4 vCPUs (AMD EPYC).", "r²SCAN+SOC single point with band energies, 2 runs (12 atoms, 10 k-points, bands at 9 k-points): 10 s each on 4 vCPUs (AMD EPYC).", "HSE06 single point with unfolded bands (120 atoms, 1 k-point, bands at 9 k-points): 52 min on 16 vCPUs (AMD EPYC).", "Together these used 15 vCPU-hours.", "Its runs, timed or not, include those on its pure end members."]}}